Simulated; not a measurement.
{"formula": "YAlSe3", "space_group": "Pm", "property": "band gap", "method": {"name": "HSE06, without phonons or spin–orbit coupling, but for the values that name the coupling", "program": "dft", "known_error": "In our tests on 150 semiconductors to which it gave 1 to 4 eV, HSE06 missed the measured gap by 0.3 eV on average, and was up to about 1 eV too narrow in ionic ones."}, "notes": ["HSE06's band edges were sought on its k-mesh, at points where the ground state's bands lie at or near their edges, and where its own levels pointed to a narrower gap. So a place that symmetry doesn't fix is usually taken from those bands, and is only rough.", "In our tests on 16 gaps under 4 eV, HSE06 with the coupling was 0.2 eV narrower than measured on average, and it can be 1 eV narrower in an ionic crystal.", "Coordinates of k are in the reciprocal axes of the conventional cell."], "caution": "The crystal's structure or ground state is in some doubt; see the notes after the results.", "structure": {"cell": {"a": 7.271, "b": 3.862, "c": 10.435, "beta": 106.99}, "sites": [["Y", "1a", 0, 0, 0], ["Y", "1a", 0.2979, 0, 0.378], ["Al", "1b", 0.4366, 0.5, 0.0087], ["Al", "1b", 0.58, 0.5, 0.6494], ["Se", "1a", 0.4835, 0, 0.1542], ["Se", "1a", 0.7009, 0, 0.5586], ["Se", "1b", 0.0498, 0.5, 0.2097], ["Se", "1b", 0.136, 0.5, 0.8523], ["Se", "1b", 0.246, 0.5, 0.5571], ["Se", "1b", 0.6823, 0.5, 0.8941]], "relaxed_in": "r²SCAN+rVV10", "starting_structure": "a calculated one from the Alexandria database"}, "values": {"band_gap_eV": 2.45, "gap_type": "indirect, but nearly direct", "valence_top_at": "near k = (0, 0.08, 0)", "conduction_bottom_at": "Γ", "least_direct_gap_eV": 2.48, "least_direct_gap_at": "Γ", "band_gap_with_spin_orbit_eV": 2.4}, "ground_state": {"method": "r²SCAN+rVV10", "program": "dft", "energy_above_hull_meV_per_atom": 65, "band_gap_eV": 2.01, "magnetic_order": "none"}, "notes_on_the_results": {"notes": ["At their nearest, the two edges' k-points lie 0.13 Å⁻¹ apart.", "The gap with spin–orbit coupling is HSE06's, less the 0.05 eV that the coupling takes from the gap in r²SCAN on this structure.", "The remaining notes are on the crystal's structure and ground state.", "Another structure of this formula, one from Alexandria in space group Pm too but with its atoms arranged differently, lies 40 meV per atom below the crystal."]}, "run_times": {"this_property": ["HSE06 single point with band energies (10 atoms, 36 k-points, bands at 6 k-points): 33 s on 16 vCPUs (Intel Xeon).", "r²SCAN single point, 2 runs (10 atoms): 14 s (36 k-points) and 28 s (140 k-points) on 4 vCPUs (Intel Xeon).", "r²SCAN single point with band energies (10 atoms, 36 k-points, bands at 91 k-points): 23 s on 16 vCPUs (Intel Xeon).", "r²SCAN single point with band energies (10 atoms, 36 k-points, bands at 15 k-points): 15 s on 4 vCPUs (Intel Xeon).", "r²SCAN+SOC single point with band energies (10 atoms, 36 k-points, with a search for the band edges over many further k-points): 77 s on 16 vCPUs (Intel Xeon).", "Together these used 39 vCPU-minutes.", "Of these, the runs added for a study of the band edges with spin–orbit coupling (methods run: r²SCAN, r²SCAN+SOC) used 30 vCPU-minutes.", "A calculation may also rest on runs that weren't added for it."]}}